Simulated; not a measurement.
{"formula": "NiPd3Se8", "space_group": "C2/m", "property": "band gap", "method": {"name": "HSE06, without phonons or spin–orbit coupling", "program": "dft", "known_error": "In our tests HSE06 closed several narrow gaps, of up to 0.3 eV, and an optical one of 0.75 eV. A zero can also be false where the real crystal has a lower symmetry."}, "notes": ["The calculation keeps the crystal's symmetry, so it could miss a gap that needs orbitals or charges to order, or atoms to pair."], "structure": {"cell": {"a": 9.824, "b": 7.406, "c": 8.073, "beta": 127.48}, "sites": [["Ni", "2a", 0, 0, 0], ["Pd", "2b", 0, 0.5, 0], ["Pd", "4f", 0.25, 0.25, 0.5], ["Se", "4i", 0.1994, 0, 0.6671], ["Se", "4i", 0.2886, 0, 0.3199], ["Se", "8j", 0.049, 0.2399, 0.8406]], "relaxed_in": "r²SCAN+rVV10", "starting_structure": "a calculated one from the Alexandria database"}, "values": {"band_gap_eV": 0.0}, "ground_state": {"method": "r²SCAN+rVV10", "program": "dft", "energy_above_hull_meV_per_atom": 7, "band_gap_eV": 0.0, "magnetic_order": "none"}, "run_times": {"this_property": ["HSE06 single point with band energies (12 atoms, 75 k-points, bands at 11 k-points): 45 s on 16 vCPUs (AMD EPYC).", "HSE06 single point (12 atoms, 75 k-points): 47 s on 16 vCPUs (Intel Xeon).", "Together these used 25 vCPU-minutes."]}}